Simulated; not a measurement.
{"formula": "V2P4S13", "space_group": "P-1", "property": "phonon spectrum", "method": {"name": "harmonic phonons by finite displacements in r²SCAN+rVV10", "program": "The DFT code for the forces and phonopy 4.13 for the interpolation, with our own scripts for the force constants and sums", "known_error": "In our tests of r²SCAN on magnetic insulators, mostly with a U, the highest optical frequency at Γ, without any longitudinal shift, was typically 1% from the measured one and at worst 35% (17 crystals), and the entropy, which lacks the spins' part, up to 22% too low (4)."}, "notes": ["The force constants are from frozen waves at 8 distinct wavevectors, on a superlattice that is at least 18 Å across.", "The LO–TO splitting is from Born charges and ε∞ found by perturbation theory with PBEsol+U, on the crystal as relaxed in PBEsol+U, with a U of 2.4 eV on V, so the longitudinal modes and the highest frequency are less sure than the rest.", "The sums over the modes are given whether or not the crystal survives to each temperature, and leave out anharmonicity, thermal expansion and the spins' part.", "The forces are those of its calculated ferrimagnetic order at 0 K.", "An instability between the calculated wavevectors could be missed, as could a weak one to a uniform strain.", "The Debye temperature is that of a Debye spectrum with the same mean frequency, and can lie far from the usual one, which rests on the sound waves.", "The dispersion's lines are in the reciprocal axes of the conventional cell, and run from Γ up to the wave that doubles the primitive cell. A point with * is interpolated, which is least sure for the lowest branches, and can make a real mode imaginary. At ζ = 0 the longitudinal modes have their shift for that direction. Only the lowest and the highest modes are listed, and … stands for the rest.", "Wavevectors q are in the reciprocal axes of the conventional cell.", "The remaining notes are on the crystal's structure and ground state.", "Without a U, the gap in r²SCAN+rVV10 of a compound with moments on an open d shell can be several times too narrow.", "r²SCAN+rVV10 can choose the wrong magnetic order, or give one to a crystal that really has none."], "values": {"has_imaginary_modes": false, "highest_frequency_cm-1": 647, "optical_frequencies_at_gamma_cm-1": [44, 45, 56, 62, 65, 71, 75, 77, 78, 85, 87, 90, 96, 99, 111, 115, 116, 118, 118, 123, 125, 127, 132, 132, 134, 136, 137, 145, 151, 157, 164, 166, 168, 169, 172, 183, 184, 184, 185, 192, 198, 199, 200, 206, 215, 218, 219, 225, 228, 232, 235, 241, 243, 244, 249, 252, 255, 257, 261, 269, 270, 271, 272, 272, 277, 278, 280, 285, 285, 287, 289, 291, 299, 303, 306, 311, 323, 327, 338, 385, 386, 387, 388, 389, 394, 409, 411, 421, 423, 465, 466, 508, 514, 516, 518, 562, 565, 565, 568, 572, 575, 583, 587, 617, 619, 621, 624, 628, 630, 641, 647], "frequencies_at_zone_boundary_cm-1": {"q = (1/2, 0, 1/2)": [18, 32, 33, 46, 50, 51, 63, 63, 68, 71, 77, 79, 83, 84, 91, 96, 102, 110, 112, 118, 118, 120, 122, 124, 125, 130, 132, 134, 136, 138, 147, 151, 157, 162, 167, 167, 171, 176, 181, 181, 183, 184, 193, 198, 199, 200, 205, 215, 219, 222, 223, 228, 233, 235, 241, 243, 243, 250, 251, 252, 256, 260, 270, 271, 271, 272, 275, 277, 278, 282, 285, 286, 288, 290, 293, 300, 305, 308, 311, 324, 326, 341, 386, 386, 387, 388, 389, 398, 408, 411, 421, 425, 465, 466, 510, 515, 516, 518, 562, 565, 566, 569, 572, 575, 585, 586, 617, 618, 624, 626, 629, 631, 642, 646], "q = (0, 1/2, 0)": [22, 24, 42, 46, 53, 56, 60, 63, 64, 66, 79, 85, 88, 89, 94, 99, 103, 104, 106, 110, 117, 119, 119, 124, 127, 129, 138, 140, 142, 143, 152, 152, 159, 161, 162, 164, 177, 177, 181, 183, 185, 187, 194, 195, 200, 201, 203, 204, 213, 214, 232, 233, 233, 235, 238, 239, 245, 246, 254, 254, 260, 260, 265, 267, 271, 272, 275, 277, 281, 283, 286, 286, 286, 292, 294, 298, 303, 306, 312, 327, 328, 344, 386, 386, 388, 389, 398, 399, 409, 409, 428, 428, 468, 468, 507, 508, 521, 523, 562, 564, 567, 568, 576, 576, 585, 586, 619, 619, 622, 623, 627, 629, 641, 644], "q = (1/2, 1/2, 0)": [29, 39, 41, 43, 50, 57, 64, 70, 70, 72, 73, 74, 83, 90, 98, 101, 103, 103, 109, 115, 117, 118, 119, 124, 125, 129, 133, 140, 142, 143, 145, 153, 158, 159, 163, 167, 172, 175, 180, 182, 187, 191, 195, 196, 199, 202, 203, 205, 213, 214, 231, 232, 234, 236, 239, 239, 248, 249, 251, 252, 255, 260, 264, 266, 270, 276, 277, 278, 280, 281, 284, 288, 290, 293, 295, 297, 301, 310, 313, 327, 328, 341, 386, 387, 389, 390, 392, 397, 408, 409, 425, 425, 464, 467, 507, 509, 517, 521, 562, 565, 566, 567, 576, 577, 585, 586, 619, 619, 623, 627, 628, 630, 641, 644], "q = (0, 0, 1/2)": [30, 30, 36, 36, 48, 49, 54, 55, 65, 71, 79, 82, 91, 91, 92, 97, 105, 105, 110, 113, 117, 119, 120, 122, 127, 128, 130, 131, 135, 142, 153, 157, 159, 161, 166, 166, 171, 172, 182, 182, 183, 184, 195, 197, 198, 198, 211, 212, 221, 222, 222, 223, 238, 238, 239, 239, 245, 245, 255, 255, 261, 264, 265, 267, 271, 275, 277, 279, 280, 283, 283, 286, 288, 289, 297, 298, 303, 304, 312, 326, 327, 338, 385, 386, 388, 388, 393, 395, 409, 410, 421, 424, 465, 466, 513, 514, 516, 517, 562, 565, 567, 568, 575, 576, 585, 586, 618, 620, 623, 624, 628, 629, 646, 646], "q = (0, 1/2, 1/2)": [31, 35, 37, 41, 50, 51, 56, 64, 69, 71, 74, 84, 86, 92, 96, 98, 102, 103, 110, 114, 114, 118, 119, 120, 128, 133, 137, 139, 143, 145, 146, 151, 158, 160, 165, 167, 173, 175, 178, 186, 186, 192, 192, 194, 200, 202, 204, 204, 212, 214, 228, 231, 234, 237, 238, 239, 247, 251, 252, 253, 254, 261, 264, 267, 270, 276, 276, 278, 280, 280, 283, 287, 290, 293, 294, 298, 301, 307, 312, 326, 327, 345, 385, 386, 388, 392, 393, 399, 409, 409, 426, 426, 463, 470, 507, 508, 519, 523, 562, 564, 566, 569, 575, 578, 583, 588, 619, 620, 622, 623, 628, 629, 642, 644], "q = (1/2, 0, 0)": [31, 35, 35, 43, 50, 51, 54, 59, 64, 70, 78, 81, 88, 89, 92, 95, 105, 107, 112, 114, 116, 118, 122, 125, 126, 127, 130, 131, 135, 140, 152, 154, 160, 166, 166, 167, 169, 170, 181, 182, 183, 184, 196, 196, 197, 198, 212, 213, 220, 221, 221, 223, 236, 237, 238, 239, 244, 246, 254, 255, 263, 263, 266, 266, 271, 275, 276, 277, 279, 282, 283, 285, 288, 291, 298, 299, 303, 305, 311, 323, 326, 341, 385, 386, 388, 389, 392, 394, 410, 410, 422, 423, 465, 466, 512, 512, 516, 518, 562, 563, 567, 569, 574, 574, 585, 586, 618, 619, 624, 626, 628, 629, 645, 645], "q = (1/2, 1/2, 1/2)": [36, 40, 40, 44, 54, 57, 61, 64, 68, 69, 81, 81, 84, 91, 95, 96, 102, 105, 106, 107, 115, 118, 119, 121, 126, 129, 138, 139, 140, 146, 150, 156, 156, 157, 162, 163, 177, 178, 180, 181, 187, 187, 196, 196, 200, 201, 203, 205, 212, 214, 233, 233, 234, 235, 238, 239, 244, 245, 253, 253, 257, 260, 266, 268, 271, 271, 274, 278, 281, 285, 286, 287, 288, 291, 296, 298, 303, 308, 313, 327, 328, 340, 386, 388, 388, 389, 394, 395, 409, 409, 424, 425, 465, 466, 507, 508, 519, 520, 562, 565, 565, 567, 575, 577, 585, 587, 619, 619, 625, 626, 628, 629, 641, 644]}, "dispersion_cm-1": {"(ζ, 0, 0)": {"ζ = 0": [0, 0, 0, 44, 45, 56, 62, 65, 71, 75, 77, 78, 85, 87, 90, 96, 99, "…", 624, 628, 630, 644, 647], "ζ = 1/4*": [16, 21, 32, 44, 47, 52, 55, 64, 69, 72, 77, 80, 84, 88, 94, "…", 626, 628, 629, 644, 647], "ζ = 1/2": [31, 35, 35, 43, 50, 51, 54, 59, 64, 70, 78, 81, 88, 89, 91, "…", 626, 628, 629, 645, 645]}, "(0, ζ, 0)": {"ζ = 0": [0, 0, 0, 44, 45, 56, 62, 65, 71, 75, 77, 78, 85, 87, 90, 96, 99, "…", 624, 628, 630, 641, 647], "ζ = 1/4*": [10, 27, 36, 44, 47, 50, 55, 62, 72, 77, 78, 81, 86, 88, 94, "…", 624, 628, 629, 641, 646], "ζ = 1/2": [22, 24, 42, 46, 53, 56, 60, 63, 64, 66, 79, 85, 88, 89, 94, "…", 623, 627, 629, 641, 644]}, "(0, 0, ζ)": {"ζ = 0": [0, 0, 0, 44, 45, 56, 62, 65, 71, 75, 77, 78, 85, 87, 90, 96, 99, "…", 624, 628, 630, 644, 647], "ζ = 1/4*": [16, 18, 27, 41, 47, 51, 56, 63, 71, 73, 77, 82, 84, 90, 92, "…", 624, 628, 630, 645, 647], "ζ = 1/2": [29, 30, 36, 36, 48, 49, 54, 55, 65, 71, 79, 82, 91, 91, 92, 97, 105, "…", 624, 628, 629, 646, 646]}}, "density_of_states": {"bin_width_cm-1": 40, "percent_of_modes": [2, 8, 10, 9, 10, 9, 12, 9, 3, 5, 4, 2, 3, 1, 7, 5, 2]}, "mean_frequency_cm-1": 279, "mean_frequency_by_element_cm-1": {"V": 221, "P": 397, "S": 252}, "debye_temperature_of_the_mean_frequency_K": 535, "widest_gap_cm-1": 39, "branch_groups": [{"branches": 79, "range_cm-1": [0, 313], "kinetic_energy_percent": {"S": 74, "V": 13, "P": 13}}, {"branches": 2, "range_cm-1": [323, 329], "kinetic_energy_percent": {"S": 62, "V": 36}}, {"branches": 1, "range_cm-1": [338, 345], "kinetic_energy_percent": {"S": 58, "V": 40}}, {"branches": 8, "range_cm-1": [384, 411], "kinetic_energy_percent": {"S": 85, "P": 15}}, {"branches": 2, "range_cm-1": [421, 435], "kinetic_energy_percent": {"S": 73, "P": 26}}, {"branches": 2, "range_cm-1": [463, 470], "kinetic_energy_percent": {"P": 52, "S": 48}}, {"branches": 4, "range_cm-1": [507, 524], "kinetic_energy_percent": {"S": 50, "P": 50}}, {"branches": 8, "range_cm-1": [562, 588], "kinetic_energy_percent": {"P": 57, "S": 42}}, {"branches": 6, "range_cm-1": [617, 631], "kinetic_energy_percent": {"P": 59, "S": 40}}, {"branches": 2, "range_cm-1": [641, 647], "kinetic_energy_percent": {"P": 61, "S": 38}}], "zero_point_energy_meV_per_atom": 51.9, "vibrational_free_energy_meV_per_atom": {"50 K": 51, "100 K": 49, "200 K": 35, "298 K": 13, "600 K": -94, "1000 K": -293}, "vibrational_entropy_J_per_K_mol_atoms": {"50 K": 2.7, "100 K": 7.9, "200 K": 17.8, "298 K": 25.6, "600 K": 41.3, "1000 K": 53.7}, "isochoric_heat_capacity_J_per_K_mol_atoms": {"50 K": 4.7, "100 K": 10.7, "200 K": 17.7, "298 K": 20.9, "600 K": 23.7, "1000 K": 24.5}, "isochoric_specific_heat_at_298_K_J_per_g_K": 0.617, "mean_on_site_force_constant_N_per_m": {"V": 178, "P": 363, "S": 165}, "rms_displacement_along_one_axis_at_298_K_Å": {"V": 0.117, "P": 0.123, "S": 0.142}, "rms_displacement_along_one_axis_at_0_K_Å": {"V": 0.047, "P": 0.05, "S": 0.059}, "rms_displacement_by_axis_at_298_K_Å": {"V": {"a": 0.116, "b": 0.109, "c": 0.109}, "P": {"a": 0.124, "b": 0.107, "c": 0.117}, "S": {"a": 0.141, "b": 0.128, "c": 0.134}}}, "structure": {"cell": {"a": 9.112, "b": 9.717, "c": 11.637, "alpha": 72.34, "beta": 69.34, "gamma": 69.78}, "sites": [["V", "2i", 0.1021, 0.0034, 0.1122], ["V", "2i", 0.3953, 0.4976, 0.3889], ["P", "2i", 0.0027, 0.257, 0.8937], ["P", "2i", 0.2594, 0.4286, 0.2228], ["P", "2i", 0.2761, 0.0659, 0.2523], ["P", "2i", 0.3744, 0.7677, 0.4789], ["S", "2i", 0.0263, 0.1788, 0.7432], ["S", "2i", 0.0363, 0.1344, 0.2849], ["S", "2i", 0.0747, 0.5069, 0.1284], ["S", "2i", 0.1547, 0.8464, 0.9587], ["S", "2i", 0.1739, 0.3904, 0.408], ["S", "2i", 0.1962, 0.7069, 0.456], ["S", "2i", 0.2062, 0.2066, 0.9434], ["S", "2i", 0.3591, 0.999, 0.4155], ["S", "2i", 0.3679, 0.9133, 0.1431], ["S", "2i", 0.3809, 0.7335, 0.6552], ["S", "2i", 0.4006, 0.2339, 0.1472], ["S", "2i", 0.4164, 0.5551, 0.1672], ["S", "2i", 0.4126, 0.3674, 0.612]], "relaxed_in": "r²SCAN+rVV10", "starting_structure": "a measured one from the Crystallography Open Database"}, "ground_state": {"method": "r²SCAN+rVV10", "program": "dft", "energy_above_hull_meV_per_atom": 0, "magnetic_order": "ferrimagnetic"}, "notes_on_the_results": {"notes": ["The optical frequencies at Γ are without the shift of the longitudinal modes, which takes none above the highest.", "The zone's boundary is listed only where a wave doubles the cell. The softest mode there has 65% of its kinetic energy on S, 19% on P and 16% on V.", "The remaining notes are on the crystal's structure and ground state.", "Its opposed V moments are equal, as in an antiferromagnet, and it counts as ferrimagnetic only because no symmetry relates their sites."]}, "run_times": {"this_property": ["r²SCAN+rVV10 single point, 523 runs (spin-polarised): from 80 s (38 atoms, 96 k-points) to 19 min (76 atoms, 48 k-points) on 16 vCPUs, summing to 63 h.", "PBEsol+U single point, 2 runs (38 atoms, 12 k-points, spin-polarised): 13 to 14 s each on 16 vCPUs (AMD EPYC).", "PBEsol+U search for the lowest filling of the orbitals (38 atoms, 4 k-points, spin-polarised, light settings): 3.0 min on 4 vCPUs (AMD EPYC).", "PBEsol+U relaxation, 2 runs (38 atoms, spin-polarised): 50 s (48 k-points, 2 steps) and 92 s (12 k-points, 13 steps) on 16 vCPUs (AMD EPYC).", "PBEsol+U single point with band energies, 3 runs (38 atoms, 48 k-points, spin-polarised): from 75 s (bands at 30 k-points) to 2.0 min (bands at 75 k-points) on 16 vCPUs (AMD EPYC), summing to 4.9 min.", "PBEsol+U DFPT permittivity and Born charges with their ground state (38 atoms, 36 k-points, further k-points of its own for the field's response, spin-polarised): 23 min on 16 vCPUs (Intel Xeon).", "phonopy, phonon spectrum and thermal properties from given force constants (38 atoms): 16 s on 4 vCPUs (AMD EPYC).", "phonopy, phonon density of states from given force constants (38 atoms): 5 s on 4 vCPUs (AMD EPYC).", "phonopy, phonon dispersion from given force constants (38 atoms): 2 s on 4 vCPUs (AMD EPYC).", "Together these used 1018 vCPU-hours."]}}